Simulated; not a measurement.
{"step": "HCl* + O* → OH* + Cl*", "face": "Mo₃Si(110)", "about": "Part of a network of reactions for the thermal atomic layer deposition of Mo3Si on itself. The slab was cut from the crystal at rev-vdW-DF2's lattice (a = 4.891 Å), and is 6.7 Å thick, with its lowest 44% of atoms held and Si outermost. In rev-vdW-DF2 it had the lowest surface energy of 15 endings of 5 low-index faces that aren't polar, each in its smallest cell, at chemical potentials midway between those of the film's equilibria with its two neighbouring solids. In rev-vdW-DF2's tests of this slab with Cl, CO and an adatom, a finer k-mesh than the energies' moved an energy of adsorption by up to 0.008 eV (0.5%), a wider cell (where the site was the same) by 0.005 eV (0.3%), and more held layers by 0.05 eV (3.1%), where the percentages are of those energies' mean size.", "method": "Plane-wave PAW DFT in our DFT code. rev-vdW-DF2 made the structures and vibrations, from starts that learned potentials proposed, and r²SCAN+rVV10, optB88-vdW and RPBE are single points on those structures. optB88-vdW is close kin to rev-vdW-DF2, so their agreement shows little, and RPBE has no dispersion, so it binds large fragments too weakly. A star marks what is adsorbed. Each fragment is alone in its cell on a clean face, where a film that grows is crowded and rough. Energies are electronic, with no zero-point energy unless they say so. The slab is Mo48Si24, with its lowest 32 atoms held, in a cell of 1.35 nm² by 22.5 Å, with a dipole correction. Its k-mesh is 2×2 shifted for structures and 3×3 shifted for energies, which are extrapolated from a Gaussian smearing of 0.2 eV. Each energy had a search for lower electronic states. rev-vdW-DF2's also tested for a magnet, and the other methods have spin only where it found one. Wavenumbers are with the slab held still, so by the reduced mass the stretch of a bond to one of its atoms is too low, by up to about half where that atom is much the lighter. Reactants and products are each at their lowest found, and apart, from runs that aren't among those timed here. Atoms count as bonded within 1.22 times the sum of their covalent radii plus 0.1 Å, and hollows of different stacking aren't told apart.", "search": "The learned potential PET-MAD began 18 scans and 40 guesses with the bonds half made, and refined the lowest, which it also tried at 24 other places. Another learned potential climbed from 32 copies of the lowest tops. DFT tried 3 of the lowest paths, and a lower one may exist. Moves between sites and conformers are taken to be faster than the step. One calculator jumped between all these structures, which is the likely cause of any warning on its trajectory's energy.", "known_errors": ["Against 15 barriers of small molecules on Ru, Rh, Ir and NiAl, derived from measurements (three are those of functionals that match molecular beams, one of them RPBE), the mean absolute error was 0.41 eV (46% of the mean size) in rev-vdW-DF2, 0.50 (55%) in r²SCAN+rVV10, 0.35 (39%) in optB88-vdW and 0.16 (18%) in RPBE. On average rev-vdW-DF2 put the 7 from the gas 0.56 eV (77%) too low, the 5 splittings on the surface 0.29 eV (31%) too low and the 3 recombinations 0.28 eV (22%) too high. In rev-vdW-DF2, 29 differences between them of over 0.2 eV (0.87 on average) were 58% off, and 86% had the right sign. So rev-vdW-DF2 missed our pass mark (0.2 eV and 25%, with differences under 50% off and 85% right in sign). RPBE met it. Trends between faces are barely tested. No measured case had a halogen, a precursor or a large ligand, or was on Mo or a silicide.", "A random 162 steps were searched again on PET-MAD alone, about three times as hard and from another seed. In rev-vdW-DF2 its top was over 0.1 eV lower (about 14% of a typical barrier) in 24, and that much higher in 11. Only 10 of the lower ones were converged saddles that lead to the products, and those were at most 0.5 eV lower.", "As a test of the program alone, VASP made r²SCAN+rVV10 single points on the same structures for 1099 steps of smaller fragments without spin. Its barriers differed from our DFT code's by a mean 0.004 eV (0.6% of their mean size), and by at most 0.03."], "outcome": "In DFT a rough band between a minimum of the reactants and one of the products showed no saddle above both, so the top is the highest minimum on it.", "top_above_the_reactants_eV": {"rev-vdW-DF2": -0.09, "r²SCAN+rVV10": -0.13, "optB88-vdW": -0.09, "RPBE": -0.05, "range": "0.08 eV, of values near zero (0.04 eV without RPBE)"}, "reaction_energy_eV": {"rev-vdW-DF2": -0.91, "r²SCAN+rVV10": -0.98, "optB88-vdW": -0.9, "RPBE": -1.07, "range": "0.17 eV, 18% of their mean size (0.08 eV without RPBE)", "signs": "agree"}, "rates": {"about": "By transition-state theory, at kT/h over the highest in free energy of the top and the two sides, with no tunnelling, diffusion or count of equivalent paths. Where two fragments meet, a constant is per site, and is to be multiplied by both coverages. The adsorbate's atoms vibrate harmonically on a rigid slab, with imaginary modes and those under 50 cm⁻¹ raised to that, which understates the entropy of what is loosely bound.", "°C": [200, 300, 400], "forward": {"rev-vdW-DF2_zero_point_change_to_the_top_eV": 0.02, "rev-vdW-DF2_prefactor_over_the_top_at_300_°C_per_s": "4.8e+12", "log10_rate_constant_per_s": {"rev-vdW-DF2": [13.0, 13.1, 13.1], "r²SCAN+rVV10": [13.0, 13.1, 13.1], "optB88-vdW": [13.0, 13.1, 13.1], "RPBE": [12.9, 12.9, 12.9], "range": [0.1, 0.2, 0.2], "range_without_RPBE": [0.0, 0.0, 0.0]}}, "backward": {"rev-vdW-DF2_zero_point_change_to_the_top_eV": -0.07, "rev-vdW-DF2_prefactor_over_the_top_at_300_°C_per_s": "6.5e+12", "log10_rate_constant_per_s": {"rev-vdW-DF2": [4.4, 6.0, 7.2], "r²SCAN+rVV10": [3.6, 5.3, 6.6], "optB88-vdW": [4.4, 6.1, 7.2], "RPBE": [2.6, 4.5, 5.8], "range": [1.8, 1.6, 1.4], "range_without_RPBE": [0.8, 0.8, 0.6]}}}, "in_rev-vdW-DF2": {"apart": {"HCl*": "no bond to the slab", "O*": "O to 2 Mo and 1 Si", "Cl*": "Cl to 1 Mo and 1 Si", "OH*": "O to 1 Si"}, "along_the_path": {"before": {"eV_against_the_top_on_the_structures_mesh": 0.0, "parting_Cl1–H2_Å": 1.32, "forming_H2–O3_Å": 2.02, "bonded": "Cl to 1 Mo; O to 2 Mo and 1 Si"}, "top": {"eV_against_the_top_on_the_structures_mesh": 0.0, "parting_Cl1–H2_Å": 1.32, "forming_H2–O3_Å": 2.02, "bonded": "Cl to 1 Mo; O to 2 Mo and 1 Si"}, "after": {"eV_against_the_top_on_the_structures_mesh": -0.6, "parting_Cl1–H2_Å": 2.03, "forming_H2–O3_Å": 1.01, "bonded": "Cl to 1 Mo; O to 1 Mo and 1 Si"}}, "at_the_top": {"bonds_to_the_slab_Å": {"Cl1–Mo(s)": [2.76], "O3–Si(s)": [1.7], "O3–Mo(s)": [2.28, 2.28]}, "own_bonds_Å": {"Cl1–H2": 1.32}, "bader_charge_e": -1.36, "bader_charges_e": {"Cl1": -0.33, "H2": 0.34, "O3": -1.38}, "work_function_eV": {"clean": 4.7, "with_it": 4.58}, "d_band_centre_of_the_bonded_atoms_when_clean_eV": -0.28, "largest_move_of_a_slab_atom_Å": 0.16, "wavenumbers_cm-1": "55 82 113 206 276 455 582 616 2454", "structure_Å": "Cl1 0.00 0.00 2.23; H2 0.84 -1.02 2.22; O3 2.05 -2.04 0.96; Mo(s) -0.37 0.04 -0.51; Mo(s) 0.59 -2.96 -0.53; Mo(s) 3.57 -2.83 -0.55; Si(s) 2.06 -0.70 -0.07"}}, "notes": ["Another path has a saddle in rev-vdW-DF2, at +0.15 eV from this top.", "In rev-vdW-DF2, r²SCAN+rVV10, optB88-vdW, RPBE the top lies below the reactants or the products, so the barrier is only the rise to the higher of those."], "run_times": ["a search for a fragment's poses with the learned potential PET-MAD (74 atoms): 133 s on 16 vCPUs (AMD EPYC).", "a search for a step's saddles with the learned potential PET-MAD (75 atoms): 937 s on 16 vCPUs (AMD EPYC).", "rev-vdW-DF2 search for a saddle and its ends in our DFT code, with the learned potential PET-MAD choosing the steps (75 atoms): 1,659 s on 16 vCPUs (AMD EPYC).", "rev-vdW-DF2 relaxation of a slab in our DFT code (72 atoms): 31 s on 16 vCPUs (AMD EPYC).", "rev-vdW-DF2 single point on a slab in our DFT code, with a search for lower electronic states, 3 runs (72 to 75 atoms): 19 to 350 s each on 16 vCPUs (AMD EPYC).", "r²SCAN+rVV10 single point on a slab in our DFT code, with a search for lower electronic states, 2 runs (72 to 75 atoms): 95 to 178 s each on 16 vCPUs (AMD EPYC).", "optB88-vdW single point on a slab in our DFT code, with a search for lower electronic states, 2 runs (72 to 75 atoms): 30 to 66 s each on 16 vCPUs (AMD EPYC).", "RPBE single point on a slab in our DFT code, with a search for lower electronic states, 2 runs (72 to 75 atoms): 39 to 55 s each on 16 vCPUs (AMD EPYC).", "searches for saddles and their ends with a learned potential, and not DFT (75 atoms): 17 s on one shared H100.", "rev-vdW-DF2 force constants of an adsorbate by finite differences in our DFT code (75 atoms): 436 s on 16 vCPUs (AMD EPYC)."]}